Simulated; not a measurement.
{"formula": "BiSnF5", "space_group": "Cm", "property": "elastic stiffness", "method": {"name": "r²SCAN, from the stresses under strains of about 1% with the atoms relaxed, at 0 K", "program": "dft", "known_error": "In our tests of r²SCAN on semiconductors and insulators without moments, the bulk modulus was typically 6% from the measured one (167 crystals), and the shear modulus 4%, mostly too high (57)."}, "notes": ["The constants are the independent ones, in Voigt's notation, with x along a and y in the plane of a and b.", "The first three moduli are a polycrystal's, as Hill's means of Reuss's and Voigt's bounds, and they give the sound speeds and the Debye temperature. The hydrostatic bulk modulus is a single crystal's, in the limit of zero pressure. The minimum conductivity is Cahill's estimate of what vibrations alone would carry in the same solid fully disordered, at high temperature, and isn't the crystal's.", "An elastically stable crystal can still have unstable vibrations.", "The values leave out spin–orbit coupling.", "The remaining notes are on the crystal's structure and ground state.", "Without spin–orbit coupling, the gap in r²SCAN of a compound of Pb, Bi or Po can be far wider than the real one, as it is in PbTe and Bi₂Te₃.", "With spin–orbit coupling a gap in r²SCAN is usually too narrow, so it needn't be nearer the real one than the gap without."], "caution": "Some of these results are doubtful; see the notes after them.", "structure": {"cell": {"a": 7.909, "b": 3.826, "c": 7.828, "beta": 113.34}, "sites": [["Bi", "2a", 0, 0, 0], ["Sn", "2a", 0.3661, 0, 0.4793], ["F", "2a", 0.0601, 0, 0.3062], ["F", "2a", 0.2724, 0, 0.9838], ["F", "2a", 0.4879, 0, 0.7815], ["F", "2a", 0.6512, 0, 0.1352], ["F", "2a", 0.7818, 0, 0.5717]], "relaxed_in": "r²SCAN", "starting_structure": "a calculated one from the Alexandria database"}, "values": {"bulk_modulus_GPa": 25.4, "shear_modulus_GPa": 13.7, "young_modulus_GPa": 34.9, "poisson_ratio": 0.27, "elastically_stable": true, "elastic_constants_GPa": {"C11": 58.7, "C12": 17.7, "C13": 5.8, "C22": 72.8, "C23": 10.3, "C33": 52.5, "C44": 17.0, "C55": 9.1, "C66": 14.4, "C15": 5.2, "C25": 1.3, "C35": 8.9, "C46": -11.9}, "density_g_per_cm3": 6.45, "hydrostatic_bulk_modulus_GPa": 22.8, "bulk_modulus_bounds_GPa": [22.8, 28.0], "shear_modulus_bounds_GPa": [9.4, 18.1], "universal_anisotropy_index": 4.9, "bulk_over_shear_modulus": 1.85, "young_moduli_along_x_y_z_GPa": [51.7, 65.7, 42.6], "linear_compressibilities_along_x_y_z_per_TPa": [15.4, 7.57, 21.0], "longitudinal_sound_speed_km_per_s": 2.6, "transverse_sound_speed_km_per_s": 1.46, "mean_sound_speed_km_per_s": 1.62, "debye_temperature_K": 194, "minimum_lattice_thermal_conductivity_W_per_m_K": 0.49}, "ground_state": {"method": "r²SCAN", "program": "dft", "energy_above_hull_meV_per_atom": 67, "magnetic_order": "none"}, "notes_on_the_results": {"notes": ["The crystal is so anisotropic that its polycrystal's shear modulus, and what follows from that, is only a rough guide."]}, "run_times": {"this_property": ["r²SCAN relaxation in a fixed cell for the elastic constants, 7 runs (7 atoms, 192 k-points): from 5 s (1 step) to 41 s (6 steps) on 16 vCPUs (Intel Xeon), summing to 2.3 min.", "r²SCAN relaxation in a fixed cell for the elastic constants, 2 runs (7 atoms, 192 k-points): 47 s (6 steps) and 55 s (7 steps) on 4 vCPUs (Intel Xeon).", "Together these used 44 vCPU-minutes."]}}